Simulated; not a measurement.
{"formula": "AcCoSeO6", "space_group": "P312", "property": "spin–orbit splittings at the band edges", "method": {"name": "r²SCAN with spin–orbit coupling", "program": "dft", "known_error": "In our tests on 11 semiconductors with no atom heavier than tellurium, r²SCAN's split-off energies were typically 5% under the measured ones (in Carrier and Wei, arXiv:cond-mat/0403409), while its gaps are usually too narrow, and its spin splittings have had only one test against measurement (Sakano et al., arXiv:1205.3005)."}, "notes": ["The bands, and so the gap, were made self-consistent with spin–orbit coupling, with no atom moved.", "Coordinates of k are in the reciprocal axes of the conventional cell.", "The remaining notes are on the crystal's structure and ground state.", "In a compound of low-spin Fe, Co or Ni without moments, the gap in r²SCAN+U can be too wide as well as too narrow."], "structure": {"cell": {"a": 4.928, "c": 5.4}, "sites": [["Co", "1a", 0, 0, 0], ["Ac", "1d", "1/3", "2/3", 0.5], ["Se", "1e", "2/3", "1/3", 0], ["O", "6l", 0.3479, 0.0538, 0.8088]], "relaxed_in": "r²SCAN+U (U = 2.3 eV on Co)", "starting_structure": "a calculated one from the Alexandria database"}, "values": {"r²SCAN_gap_without_the_coupling_eV": 2.2, "r²SCAN_gap_with_the_coupling_eV": 2.16, "valence_top_at": "near k = (0.67, −0.33, 0.06)", "conduction_bottom_at": "near k = (0.67, −0.33, 0.06)", "valence_spin_splitting_meV": 62, "conduction_spin_splitting_meV": 26}, "ground_state": {"method": "r²SCAN+U", "program": "dft", "energy_above_hull_meV_per_atom": 46, "magnetic_order": "none"}, "notes_on_the_results": {"notes": ["Without the coupling, neither edge is a threefold level that lies clear of the other bands, so no split-off energy is given.", "Spins at the valence edge: the band's two branches lie 62 meV apart, with their spins along [0 0 1]. The edge is a valley away from the k-points at which time reversal makes them meet, so it has no linear coefficient. Of such points the band comes nearest to the edge at M, 41 meV lower, near which its branches part by 2αk, with α of 0.09 eV Å along [0 1 0] and next to nothing across it.", "Spins at the conduction edge: the band's two branches lie 26 meV apart, with their spins along [0 0 1]. The edge is a valley away from the k-points at which time reversal makes them meet, so it has no linear coefficient. Of such points the band comes nearest to the edge at L, 175 meV higher, near which its branches part by 2αk, with α of 0.07 eV Å roughly along [0 2 3] and next to nothing across it."]}, "run_times": {"this_property": ["r²SCAN single point, 2 runs (9 atoms): 14 s (96 k-points) and 35 s (448 k-points) on 4 vCPUs (Intel Xeon).", "r²SCAN single point with band energies, 2 runs (9 atoms, 96 k-points): 12 s (bands at 20 k-points) and 47 s (bands at 97 k-points) on 4 vCPUs (Intel Xeon).", "r²SCAN+SOC single point with band energies (9 atoms, 96 k-points, with a search for the band edges over many further k-points): 57 s on 16 vCPUs (Intel Xeon).", "Together these used 22 vCPU-minutes."]}}